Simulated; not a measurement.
{"formula": "Mg7Rh2Sn2", "space_group": "Immm", "property": "Mössbauer parameters", "of": {"nucleus": "119Sn"}, "method": {"name": "r²SCAN", "program": "dft", "known_error": "In our tests its isomer shifts missed 27 measured ones by 0.12 mm/s on average, and its splittings were typically a quarter off, and too large for tin(II)."}, "notes": ["The parameters are for atoms at rest. Velocities are for the γ ray of 23.87 keV. The splitting has the sign of eQVzz, for the excited level's tabulated quadrupole moment Q of −132 mb (Stone, IAEA, INDC(NDS)-0833, 2021).", "The isomer shift is against CaSnO₃ or SnO₂, from the density at the nucleus by a straight line that is fitted to the measured shifts of 27 sites. How well it ranks similar crystals hasn't been tested.", "Spin–orbit coupling is left out, which can move the gradients at and beside Sn. In our tests it moved some heavy elements' by next to nothing, and Bi's in Bi₂Se₃ by over half."], "structure": {"cell": {"a": 4.546, "b": 8.87, "c": 10.655}, "sites": [["Mg", "2a", 0, 0, 0], ["Mg", "4j", 0.5, 0, 0.1517], ["Mg", "8l", 0, 0.2732, 0.1423], ["Rh", "4h", 0, 0.2548, 0.5], ["Sn", "4i", 0, 0, 0.3486]], "relaxed_in": "r²SCAN", "starting_structure": "a calculated one from the Alexandria database"}, "values": {"sites": {"Sn": {"isomer_shift_mm_per_s": 1.82, "quadrupole_splitting_mm_per_s": -0.64, "Vzz_1e21_V_per_m2": 7.48, "asymmetry": 0.43, "Vzz_axis": "along c"}}}, "ground_state": {"method": "r²SCAN", "program": "dft", "energy_above_hull_meV_per_atom": 68, "magnetic_order": "none"}, "notes_on_the_results": {"notes": ["By Löwdin's projections, Sn's valence shell holds 1.66 s and 3.74 p electrons, of which the p orbital along the axis of Vzz holds 1.13 electrons, and the two across it 1.31 each on average. These counts move charge from anions to cations, so they compare only between sites with like neighbours, and to about 0.03 electron. In our tests an imbalance of under 0.2 electron followed the gradient poorly. In a few test crystals an s electron was worth about +3.6 mm/s of shift, and a p electron −0.4."]}, "run_times": {"this_property": ["r²SCAN single point with electric field gradients (11 atoms, 864 k-points): 12 s on 16 vCPUs (AMD EPYC).", "r²SCAN single point with electric field gradients (11 atoms, 432 k-points): 27 s on 4 vCPUs (AMD EPYC).", "r²SCAN single point (11 atoms, 432 k-points): 31 s on 4 vCPUs (AMD EPYC).", "Together these used 7.1 vCPU-minutes."]}}